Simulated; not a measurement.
{"formula": "MgO", "space_group": "Fm-3m", "property": "band gap under pressure", "method": {"name": "r²SCAN, from cells of slightly less and more volume with the shape and atoms relaxed, at 0 K", "program": "dft", "known_error": "In our tests of r²SCAN on nine mostly stiff crystals without moments, the gap's dE/d ln V was on average 1.0 eV from the measured one and its dE/dP 7 meV per GPa, though a soft crystal's error per GPa can be many times that."}, "notes": ["The remaining notes are on the crystal's structure and ground state.", "The gap in r²SCAN is typically 20 to 30% too narrow, by our tests."], "caution": "The crystal's structure or ground state is in some doubt; see the notes after the results.", "structure": {"cell": {"a": 4.204}, "sites": [["Mg", "4a", 0, 0, 0], ["O", "4b", 0.5, 0.5, 0.5]], "relaxed_in": "r²SCAN", "starting_structure": "a measured one from the Crystallography Open Database"}, "values": {"gap_slope_with_pressure_meV_per_GPa": 61.1, "gap_slope_with_log_volume_eV": -10.2, "least_direct_gap_slope_with_log_volume_eV": -10.2, "hydrostatic_bulk_modulus_GPa": 167}, "measured": ["The measured bulk modulus is 163.1 GPa (quoted by Wang et al., arXiv:2210.01367, 2022).", "Crystals usually soften as they warm, so a modulus that is measured at room temperature tends to lie below the true one at 0 K.", "Measured: bulk modulus 163 GPa (periclase).", "Measured: bulk modulus 160 GPa (periclase, single crystal, 298 K, adiabatic).", "Measured: bulk modulus 162.2 GPa (periclase)."], "ground_state": {"method": "r²SCAN", "program": "dft", "energy_above_hull_meV_per_atom": 0, "band_gap_eV": 5.68, "magnetic_order": "none"}, "notes_on_the_results": {"notes": ["With 2% less and more volume (steps of 0.02 in ln V), and the shape and atoms relaxed, the pressure changes by +3.47 and −3.20 GPa, which is a bulk modulus of 167 GPa.", "The r²SCAN gap changes by +206 meV when squeezed and by −202 meV when stretched, so dE/d ln V is −10.20 eV and dE/dP is 61.1 meV per GPa.", "The gap stays direct, so the least direct gap has nearly the same slope.", "The remaining notes are on the crystal's structure and ground state.", "Learned potentials relaxed some other structures of this formula and put them higher, and DFT didn't calculate them, so one may still be lower."]}, "run_times": {"this_property": ["r²SCAN relaxation in a fixed cell, 3 runs (2 atoms, 2,000 k-points, 1 step): 1 to 5 s each on 4 vCPUs, summing to 7 s.", "r²SCAN single point with band energies, 3 runs (2 atoms, 8×8×8 k-mesh, bands at 51 k-points): 1 to 2 s each on 4 vCPUs, summing to 4 s.", "Together these used 44 vCPU-seconds."]}}